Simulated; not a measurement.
{"formula": "LiAsF6", "space_group": "R-3", "property": "large polarons", "method": {"name": "r²SCAN, by Fröhlich's model and Feynman's solution of it, from the band masses, the Born charges and the vibrations at Γ", "program": "dft", "known_error": "In our tests on six simple semiconductors and halides, the electrons' coupling lay within 20% of the value that follows from measurements in five (listed by Devreese, arXiv:cond-mat/0004497) and was half of it in CuCl (whose measured phonon we took from memory), and holes, edges of d or f bands and compounds of Pb, Bi or Po weren't tested."}, "notes": ["Spin–orbit coupling is left out. Where an edge is made of the levels of As, other than s levels, it can change that carrier's mass severalfold, and the other values change with the mass.", "Masses are in electron masses, at the polar phonons' energy from each band edge, and α is the Fröhlich coupling. The model leaves out short-range forces, which can trap a carrier whatever its α.", "Here k is in the reciprocal vectors of the cell that is given.", "The remaining notes are on the crystal's structure and ground state.", "The gap of a halide in r²SCAN is typically 25 to 35% too narrow, by our tests."], "values": {"electron_frohlich_coupling": 4.97, "electron_polaron_binding_meV": 332, "electron_polaron_mass_m_e": 4.6, "hole_frohlich_coupling": null, "hole_polaron_binding_meV": null, "hole_polaron_mass_m_e": null, "mean_longitudinal_polar_phonon_meV": 62}, "structure": {"cell": {"a": 4.943, "c": 13.069}, "sites": [["Li", "3a", 0, 0, 0], ["As", "3b", 0, 0, 0.5], ["F", "18f", 0.0289, 0.4009, 0.2435]], "relaxed_in": "r²SCAN", "starting_structure": "a calculated one from the Materials Project"}, "ground_state": {"method": "r²SCAN", "program": "dft", "energy_above_hull_meV_per_atom": 0, "magnetic_order": "none"}, "notes_on_the_results": {"notes": ["ε∞ is 1.99 and ε₀ is 5.06, and 1/ε∞ − 1/ε₀, as a mean over directions, is 0.304. The longitudinal polar modes that screen most lie between 43 and 93 meV.", "Electrons, at Γ: the conductivity mass is 1.2, and α uses ⟨√m⟩² = 1.2. Summed over the polar modes, α is 4.97, and with a mean phonon of 62 meV the length √(ħ/2mω) is 7.2 Å. The polaron is bound by 332 meV, and its mass is 4.6.", "Holes, at a point near k = (0.1, 0.08, 0.21): the conductivity mass is 23, and α uses ⟨√m⟩² = 27, over 2 bands. Summed over the polar modes, α is 23.60, and with a mean phonon of 62 meV the length √(ħ/2mω) is 1.5 Å. The polaron is bound by 3840 meV, and its mass is 180000. The bands' mixing, which is left out, would make the polaron heavier. By direction and band, the masses run from about 14 to 59 or more, so one mass stands for them only roughly. The polaron's binding and mass are unsure, since so strongly coupled a carrier may well trap itself and hop, which a large polaron's model doesn't describe. None of these numbers for the holes counts as a value, since in r²SCAN another valley at the zone-boundary point k = (0, 0.5, 1), or a flat stretch of the band, lies within 0.05 eV of their edge, and the model leaves that out."]}, "run_times": {"this_property": ["r²SCAN DFPT Γ-point phonons, permittivity and Born charges with their ground state (8 atoms, 100 k-points, further k-points of its own for the field's response): 9 s on 16 vCPUs (AMD EPYC).", "r²SCAN single point with band energies, 4 runs (8 atoms, 100 k-points): from 5 s (bands at 1 k-point) to 8 s (bands at 77 k-points) on 4 vCPUs (AMD EPYC), summing to 25 s.", "r²SCAN single point with band energies (8 atoms, 100 k-points, bands at 393 k-points): 10 s on 16 vCPUs (AMD EPYC).", "Together these used 6.7 vCPU-minutes."]}}